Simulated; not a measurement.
{"material": "amorphous Hf₀.₆Ho₀.₄O₁.₈ on GaN", "family": "amorphous insulators on GaN and silicon carbide", "design": {"channel": "GaN", "host": "Hf", "guest": "Ho", "share": 0.4, "nitrogen": 0}, "what": "one cell of amorphous Hf₀.₆Ho₀.₄O₁.₈", "formula": "Hf21Ho14O63", "method": "Quenched from the melt with the learned potential PET-MAD, which also gave the vibrations, and relaxed with its cell in r²SCAN (our DFT code). The gap with vibrations is from one snapshot, so its difference from the gap at rest is noisy. A gap is at Γ. It passes over one filled level for every 20 anions, and up to as many empty ones that are spread over fewer than ten atoms. The optical permittivity is from r²SCAN in VASP.", "check_against_measurements": {"summary": "Barriers for holes were compared with 18 photoemission values from three groups, mostly of simple oxides on GaN. A change of insulator within one group's values was 0.63 eV off, against 1.03 eV for predicting no change, but among the metal oxides alone it was hardly better than predicting no change. Barriers for electrons failed the same check (1.6 eV off, no better than no change), and oxynitrides, the interface's own dipole and the other properties are unchecked.", "properties": {"barrier for holes": {"bar": "missed, with an error in a change of 0.63 eV, where 0.5 was allowed and predicting no change gives 1.03", "least_change_taken_as_resolved": "0.65 eV"}}, "failed": {"barrier for electrons": "an error in a change of 1.63 eV, against a bar of 0.50 and 1.60 for predicting no change"}}, "known_limit": "Against 12 measured cases on GaN and SiC, ten of this method's conduction edges were within about 0.8 eV, as often high as low. MgO's was about 3 eV too low, and that of an oxide of Al and Ti 1.5 eV too high. So a change in the barrier for electrons between insulators was no better than predicting none. Where our DFT code holds a lanthanide's 4f shell in the core, it uses pslibrary's PAW files with an added f projector. That projector was set by agreement with VASP, so a repeat in VASP isn't wholly independent.", "caveats": ["The learned potential treated Ho as Y. DFT has Ho with its 4f shell in the core, so the edges leave out any 4f levels.", "By our own rule, a cell is partly crystallised if its cations' strongest Bragg peak is over half a perfect crystal's. Glassy ones have 0.15 to 0.4 of it, and some lie between.", "The hybrid's gaps of these glasses can miss those of real films by about 2 eV either way. Silica's is 9.9 eV against a measured 8.9 (Afanas'ev and Stesmans, 2000), and MgO's barriers on GaN are 2.3 eV for holes and 0.1 for electrons, against a measured 1.2 and 2.8 (Supardan and colleagues, 2019)."], "quench_ps": 13.8, "partly_crystallised": false, "density_g_cm3": 8.569, "optical_permittivity_zz": 3.884, "gap_ev": {"r2scan": 4.416, "hse06": 5.421, "dielectric_dependent_pbe0": 6.229, "dielectric_dependent_pbe0_with_vibrations": 5.956}, "cations": {"Hf": {"anions_around": 5.905, "median_bond_angstrom": 2.085}, "Ho": {"anions_around": 6.5, "median_bond_angstrom": 2.26}}, "largest_force_left_ev_angstrom": 0.02, "structure_from_learned_potential": {"lattice_angstrom": [[11.167, 0.0, 0.0], [0.0, 11.167, 0.0], [0.0, 0.0, 11.167]], "sites_fractional": [["O", 0.5384, 0.3061, 0.6864], ["Hf", 0.3382, 0.8413, 0.9588], ["Hf", 0.1948, 0.1389, 0.1622], ["O", 0.9958, 0.3851, 0.0035], ["Hf", 0.9546, 0.8546, 0.4898], ["Hf", 0.9067, 0.2012, 0.0122], ["O", 0.6262, 0.1194, 0.877], ["O", 0.9174, 0.7839, 0.6501], ["Ho", 0.361, 0.2082, 0.6291], ["O", 0.6948, 0.803, 0.9324], ["O", 0.3033, 0.4065, 0.6802], ["O", 0.4055, 0.308, 0.4645], ["O", 0.5324, 0.1046, 0.1245], ["O", 0.8068, 0.1798, 0.6942], ["Ho", 0.129, 0.472, 0.6045], ["Ho", 0.472, 0.472, 0.5677], ["O", 0.5364, 0.331, 0.9506], ["O", 0.8598, 0.2599, 0.4469], ["O", 0.4361, 0.984, 0.916], ["Hf", 0.4318, 0.691, 0.1926], ["O", 0.3315, 0.4423, 0.9841], ["Hf", 0.4849, 0.4192, 0.1103], ["O", 0.6806, 0.7031, 0.7193], ["O", 0.1637, 0.1572, 0.6205], ["O", 0.2866, 0.0749, 0.3007], ["O", 0.2073, 0.9413, 0.0692], ["O", 0.983, 0.8515, 0.0907], ["O", 0.0663, 0.5884, 0.8959], ["O", 0.414, 0.7578, 0.5556], ["Hf", 0.7185, 0.3561, 0.3721], ["O", 0.038, 0.0904, 0.0848], ["Hf", 0.7011, 0.7941, 0.3227], ["O", 0.8742, 0.2552, 0.1809], ["Hf", 0.9957, 0.2875, 0.3274], ["O", 0.3042, 0.7527, 0.316], ["O", 0.4703, 0.8352, 0.0941], ["O", 0.6616, 0.4719, 0.4907], ["Ho", 0.7633, 0.0953, 0.5148], ["Hf", 0.0574, 0.7145, 0.7697], ["O", 0.9318, 0.8269, 0.8777], ["O", 0.304, 0.5386, 0.4755], ["Ho", 0.1782, 0.047, 0.4629], ["Hf", 0.452, 0.1534, 0.9609], ["O", 0.5101, 0.5267, 0.765], ["Ho", 0.1593, 0.5023, 0.0482], ["Ho", 0.4763, 0.1364, 0.3073], ["O", 0.139, 0.8636, 0.4995], ["Hf", 0.9971, 0.166, 0.6935], ["O", 0.1883, 0.6642, 0.6629], ["O", 0.8126, 0.0532, 0.0409], ["Ho", 0.8112, 0.4557, 0.1116], ["Ho", 0.2851, 0.3942, 0.3372], ["O", 0.5752, 0.9189, 0.3806], ["O", 0.6391, 0.1994, 0.4003], ["O", 0.1696, 0.8473, 0.8541], ["O", 0.4114, 0.2948, 0.2163], ["Ho", 0.7699, 0.8689, 0.7564], ["Hf", 0.8376, 0.7478, 0.0335], ["O", 0.8217, 0.5833, 0.9544], ["Ho", 0.1561, 0.7891, 0.1926], ["O", 0.1116, 0.3582, 0.4433], ["O", 0.0196, 0.338, 0.7361], ["Ho", 0.6246, 0.9658, 0.0323], ["O", 0.9939, 0.8114, 0.3134], ["Hf", 0.5027, 0.907, 0.5396], ["O", 0.3627, 0.2205, 0.8187], ["Hf", 0.9214, 0.4567, 0.8433], ["Hf", 0.2521, 0.7101, 0.4934], ["O", 0.7457, 0.8641, 0.1642], ["Hf", 0.6809, 0.2703, 0.7925], ["Hf", 0.4027, 0.3965, 0.831], ["Hf", 0.0577, 0.9485, 0.9543], ["O", 0.2921, 0.1786, 0.0322], ["O", 0.5718, 0.6813, 0.3015], ["O", 0.5435, 0.5873, 0.0438], ["O", 0.0691, 0.6247, 0.4602], ["Hf", 0.577, 0.6542, 0.8717], ["O", 0.6474, 0.4022, 0.2079], ["O", 0.8236, 0.6477, 0.1866], ["Ho", 0.903, 0.9929, 0.2141], ["O", 0.7941, 0.321, 0.9353], ["O", 0.8185, 0.7059, 0.4378], ["O", 0.9646, 0.5636, 0.695], ["O", 0.8837, 0.4504, 0.3125], ["Hf", 0.9561, 0.6221, 0.3231], ["O", 0.7685, 0.4367, 0.7419], ["O", 0.9559, 0.0245, 0.5708], ["O", 0.2747, 0.6983, 0.0654], ["O", 0.0419, 0.1086, 0.3254], ["O", 0.9977, 0.0962, 0.8569], ["O", 0.8187, 0.945, 0.3936], ["O", 0.3687, 0.5211, 0.2096], ["Ho", 0.7855, 0.5856, 0.6119], ["O", 0.0777, 0.6017, 0.1952], ["O", 0.438, 0.7474, 0.8471], ["O", 0.3862, 0.0378, 0.5278], ["O", 0.1438, 0.3103, 0.2076], ["O", 0.6527, 0.9583, 0.6238]]}, "structure_after_r2scan": {"lattice_angstrom": [[10.851, -0.119, -0.043], [-0.119, 11.11, 0.006], [-0.043, 0.006, 11.359]], "sites_fractional": [["O", 0.5391, 0.302, 0.6877], ["Hf", 0.3457, 0.8216, 0.9643], ["Hf", 0.2089, 0.1688, 0.1667], ["O", 0.021, 0.3744, 0.9828], ["Hf", 0.9507, 0.8542, 0.4896], ["Hf", 0.9187, 0.2111, 0.0127], ["O", 0.6332, 0.1102, 0.8721], ["O", 0.9153, 0.7872, 0.6514], ["Ho", 0.3674, 0.2133, 0.6157], ["O", 0.6971, 0.8011, 0.9331], ["O", 0.3005, 0.4057, 0.6791], ["O", 0.4109, 0.3301, 0.4667], ["O", 0.525, 0.1018, 0.1146], ["O", 0.8097, 0.1795, 0.6902], ["Ho", 0.1268, 0.4747, 0.6047], ["Ho", 0.4684, 0.4852, 0.5777], ["O", 0.5274, 0.3116, 0.9477], ["O", 0.8501, 0.2644, 0.4416], ["O", 0.4495, 0.9605, 0.9114], ["Hf", 0.424, 0.6925, 0.2117], ["O", 0.3295, 0.4387, 0.9829], ["Hf", 0.4732, 0.3968, 0.1062], ["O", 0.6853, 0.6966, 0.7235], ["O", 0.1658, 0.1689, 0.6084], ["O", 0.2778, 0.0625, 0.2926], ["O", 0.2205, 0.9305, 0.0643], ["O", 0.9894, 0.8582, 0.089], ["O", 0.0666, 0.5981, 0.9044], ["O", 0.4167, 0.7629, 0.5594], ["Hf", 0.699, 0.356, 0.3834], ["O", 0.051, 0.0975, 0.0884], ["Hf", 0.7012, 0.799, 0.317], ["O", 0.8771, 0.2783, 0.1694], ["Hf", 0.9856, 0.302, 0.322], ["O", 0.3013, 0.7573, 0.3243], ["O", 0.4786, 0.8251, 0.106], ["O", 0.6576, 0.4766, 0.5017], ["Ho", 0.7662, 0.0965, 0.5127], ["Hf", 0.059, 0.7196, 0.7743], ["O", 0.9363, 0.8345, 0.8771], ["O", 0.2994, 0.5472, 0.4799], ["Ho", 0.1691, 0.0552, 0.4567], ["Hf", 0.4463, 0.1343, 0.943], ["O", 0.5119, 0.5129, 0.771], ["Ho", 0.1607, 0.5068, 0.0562], ["Ho", 0.4758, 0.1163, 0.2952], ["O", 0.139, 0.8714, 0.5], ["Hf", 0.0032, 0.1684, 0.6951], ["O", 0.1913, 0.6679, 0.6665], ["O", 0.8165, 0.0614, 0.0485], ["Ho", 0.7736, 0.462, 0.1122], ["Ho", 0.2835, 0.4063, 0.3439], ["O", 0.5664, 0.9203, 0.3686], ["O", 0.6241, 0.1906, 0.4085], ["O", 0.1809, 0.8467, 0.8538], ["O", 0.3794, 0.2753, 0.2193], ["Ho", 0.7665, 0.8684, 0.758], ["Hf", 0.8427, 0.7512, 0.0325], ["O", 0.8194, 0.5858, 0.9525], ["Ho", 0.1561, 0.7987, 0.1954], ["O", 0.1047, 0.3745, 0.4387], ["O", 0.0195, 0.3424, 0.7292], ["Ho", 0.6312, 0.9662, 0.0304], ["O", 0.9917, 0.8182, 0.3118], ["Hf", 0.501, 0.9138, 0.5292], ["O", 0.3569, 0.2046, 0.8044], ["Hf", 0.9269, 0.4589, 0.847], ["Hf", 0.2455, 0.7173, 0.5015], ["O", 0.75, 0.8668, 0.1609], ["Hf", 0.6844, 0.2677, 0.7911], ["Hf", 0.3955, 0.3839, 0.8305], ["Hf", 0.073, 0.9551, 0.9559], ["O", 0.2878, 0.1722, 0.0187], ["O", 0.5729, 0.675, 0.3097], ["O", 0.5896, 0.5343, 0.0396], ["O", 0.0565, 0.6362, 0.4667], ["Hf", 0.6029, 0.6268, 0.8775], ["O", 0.6259, 0.3801, 0.2199], ["O", 0.8179, 0.6509, 0.1839], ["Ho", 0.9101, 0.9973, 0.2112], ["O", 0.7962, 0.3248, 0.9355], ["O", 0.8122, 0.7117, 0.4376], ["O", 0.9688, 0.5665, 0.7008], ["O", 0.862, 0.4578, 0.3161], ["Hf", 0.9492, 0.6244, 0.3221], ["O", 0.7668, 0.4404, 0.7456], ["O", 0.9596, 0.0287, 0.5651], ["O", 0.2728, 0.691, 0.0799], ["O", 0.0361, 0.1265, 0.3231], ["O", 0.0095, 0.1009, 0.8567], ["O", 0.8165, 0.9499, 0.3891], ["O", 0.376, 0.5146, 0.2058], ["Ho", 0.7911, 0.5881, 0.6122], ["O", 0.0767, 0.6063, 0.2023], ["O", 0.4503, 0.7081, 0.8822], ["O", 0.3831, 0.044, 0.515], ["O", 0.1399, 0.3351, 0.2062], ["O", 0.6556, 0.9541, 0.6157]]}, "run_times": ["r²SCAN and HSE06 on the channel's crystal in our DFT code (4 atoms): 11 s on 16 vCPUs (Intel Xeon).", "melt, quench and vibrations of the glass with PET-MAD, 6 runs (98 atoms): 1,258 to 1,694 s each on 4 vCPUs (AMD EPYC).", "r²SCAN relaxation of the glass in our DFT code, 6 runs (98 atoms): 196 to 528 s each on 16 vCPUs (AMD EPYC, Intel Xeon).", "levels of the glass in our DFT code, once with HSE06 and twice with dielectric-dependent PBE0, 6 runs (98 atoms): 441 to 829 s each on 16 vCPUs (AMD EPYC, Intel Xeon).", "melt and quench of the insulator on the channel with PET-MAD, 10 runs (275 atoms): 1,005 to 2,086 s each on 16 vCPUs (AMD EPYC, Intel Xeon).", "r²SCAN relaxation of the stack in our DFT code, 10 runs (365 atoms): 457 to 1,437 s each on 16 vCPUs (Intel Xeon)."]}